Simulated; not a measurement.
{"formula": "RbNaSiS3", "space_group": "P-1", "property": "orbital make-up of the electronic states", "method": {"name": "r²SCAN+rVV10, with Löwdin's projections of the states", "program": "our DFT code", "known_error": "In our tests on 61 crystals, our DFT code and VASP agreed within 0.05 eV on a centre and 1 point on a share nine times in ten, but another choice of orbitals often changes a share by 10 to 60% of itself, and typically moves a centre by 0.1 eV, or by 0.3 for an early metal's d and 0.7 for a metal's p."}, "notes": ["Our DFT code projects the states on free atoms' orbitals, made orthogonal by Löwdin's method, and our own script averages over energy, so counts and shares are approximate.", "A shell's centre is the mean energy of the middle 80% of its filled states, over all its element's atoms, and its marks are the means around their 10% and 90% points. Its count includes its share of the bonds, so a formally empty shell has one too.", "Energies are from the valence-band top, and states are counted down to −17 eV. A shell may have gaps between its marks, so its centre is a mean and needn't be a level. Weight in a distant band can pull a mark far out, and the centre too.", "The shares of the highest filled and the lowest empty state are means over any states that are degenerate with them. Those within 0.3 eV can differ, since a flatter band nearby can outweigh that state.", "These states are calculated without spin–orbit coupling, which would split Rb 4p.", "The remaining notes are on the crystal's structure and ground state.", "The gap in r²SCAN+rVV10 is typically 20 to 30% too narrow, by our tests."], "caution": "Some of these results are doubtful; see the notes after them.", "values": {"filled_shells": {"Rb 4p": {"electrons_per_atom": 6.0, "centre_eV": -9.84, "lower_mark_eV": -10.0, "upper_mark_eV": -9.7}, "Si 3p": {"electrons_per_atom": 2.2, "centre_eV": null, "lower_mark_eV": null, "upper_mark_eV": -2.5}, "S 3p": {"electrons_per_atom": 4.9, "centre_eV": -1.76, "lower_mark_eV": -4.8, "upper_mark_eV": -0.2}}, "shares_within_0.3_eV_of_the_valence_band_top_percent": {"S 3p": 97, "the rest": 2}, "shares_within_0.3_eV_of_the_conduction_band_bottom_percent": {"S 3p": 31, "Si 3p": 17, "the rest": 52}, "shares_of_the_highest_filled_state_percent": {"S 3p": 98, "the rest": 2}, "shares_of_the_lowest_empty_state_percent": {"S 3p": 28, "Si 3p": 19, "the rest": 53}}, "structure": {"cell": {"a": 6.681, "b": 7.021, "c": 7.487, "alpha": 79.95, "beta": 74.74, "gamma": 65.15}, "sites": [["Rb", "2i", 0.196, 0.4355, 0.1903], ["Na", "2i", 0.4326, 0.7908, 0.3885], ["Si", "2i", 0.1385, 0.9342, 0.8097], ["S", "2i", 0.1775, 0.1501, 0.592], ["S", "2i", 0.2207, 0.9824, 0.0615], ["S", "2i", 0.3013, 0.6206, 0.7483]], "relaxed_in": "r²SCAN+rVV10", "starting_structure": "a calculated one from the Open Quantum Materials Database"}, "ground_state": {"method": "r²SCAN+rVV10", "program": "our DFT code", "energy_above_hull_meV_per_atom": 10, "magnetic_order": "none"}, "notes_on_the_results": {"notes": ["Part of Si 3p lies far down, among the s bands, which pull its lower mark down to −12.4 eV, and can pull its centre too, which comes out at −6.34 eV, so neither is given as a value.", "The highest energy at which Rb 4p holds most of the states is −9.65 eV, and the next band begins 2.95 eV above that.", "The rest of the states lies in shells that aren't named, such as most elements' outer s, or in no orbital, as between the atoms. At the conduction-band bottom it is so large that the named shells are a poor description. Most metals' empty p shells aren't projected on, so their neighbours' counts and shares take in part of that weight."]}, "run_times": {"this_property": ["Our DFT code, r²SCAN+rVV10 single point with density of states (12 atoms, 80 k-points, 720-point k-mesh for the density of states): 43 s on 16 vCPUs (Intel Xeon)."]}}